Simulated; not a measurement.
{"formula": "ZnBeSe2", "space_group": "Cm", "property": "Seebeck coefficient against doping and temperature", "of": {"carriers": "electrons"}, "method": {"name": "Boltzmann equation at a constant relaxation time, on HSE06's bands with spin–orbit coupling, as our own script fitted them to its levels and r²SCAN's", "program": "The DFT code and BoltzTraP2 26.3.1", "known_error": "In our only tests with gaps over 1 eV in r²SCAN, on three oxides and TiCoSb, whose gaps reach 2.2 eV, it fell short of all 14 measured coefficients, typically by a third."}, "notes": ["BoltzTraP2 interpolated the bands from 540 k-points that symmetry leaves distinct, and misses further points near the edges by about 1 meV.", "Each mass is that of one parabolic band with as many electrons and the same conductivity or Seebeck coefficient.", "The values without an axis are for grains of all orientations side by side. In so low a symmetry the axes are the conductivity's principal ones, which are found anew at each doping and temperature.", "While one sign of carrier conducts, the coefficient depends on how the relaxation time changes with energy, and not on its length. The second set of values has scattering in proportion to the density of states, which in doped crystals missed measurements by more, nearly always falling short, and sometimes had the wrong sign.", "The highest power factor is sought among the dopings of 10¹⁷ to 10²¹ per cm³ that give the coefficient the carriers' own sign, and leave the Fermi level within 0.5 eV of the gap.", "Doping only moves the Fermi level in the static crystal's bands, which is crude at 10²¹ per cm³. Phonon drag and polarons are left out, and whether the crystal can be so doped or so heated isn't calculated.", "The remaining notes are on the crystal's structure and ground state.", "The gap in r²SCAN is typically 20 to 30% too narrow, by our tests."], "structure": {"cell": {"a": 12.651, "b": 3.815, "c": 6.663, "beta": 99.62}, "sites": [["Zn", "2a", 0, 0, 0], ["Zn", "2a", 0.244, 0, 0.7361], ["Be", "2a", 0.4933, 0, 0.4861], ["Be", "2a", 0.7489, 0, 0.2486], ["Se", "2a", 0.1955, 0, 0.0757], ["Se", "2a", 0.4391, 0, 0.7872], ["Se", "2a", 0.6731, 0, 0.5305], ["Se", "2a", 0.9292, 0, 0.3205]], "relaxed_in": "r²SCAN", "starting_structure": "a calculated one from the Alexandria database"}, "values": {"net_doping_per_cm3": [1e+18, 1e+19, 1e+20, 1e+21], "seebeck_coefficient_microvolt_per_K": {"300 K": [-440, -263, -117, -30], "600 K": [-570, -374, -194, -60], "900 K": [-632, -435, -245, -91]}, "seebeck_coefficient_with_scattering_by_density_of_states_microvolt_per_K": {"300 K": [-272, -107, -63, -12], "600 K": [-436, -248, -117, -24], "900 K": [-526, -332, -165, -39]}, "seebeck_coefficient_by_axis_microvolt_per_K": {"best conducting": {"300 K": [-440, -264, -117, -32], "600 K": [-570, -375, -194, -66], "900 K": [-635, -437, -248, -99]}, "second": {"300 K": [-439, -263, -117, -33], "600 K": [-571, -375, -195, -65], "900 K": [-635, -438, -248, -99]}, "third": {"300 K": [-440, -263, -116, -26], "600 K": [-568, -373, -192, -48], "900 K": [-626, -429, -238, -70]}}, "conductivity_over_relaxation_time_1e18_per_ohm_m_s": {"300 K": [0.096, 0.9, 7.8, 67], "600 K": [0.08, 0.79, 7.5, 64], "900 K": [0.074, 0.73, 7.1, 62]}, "conductivity_over_relaxation_time_by_axis_1e18_per_ohm_m_s": {"best conducting": {"300 K": [0.1, 0.94, 8.2, 70], "600 K": [0.083, 0.82, 7.8, 69], "900 K": [0.077, 0.77, 7.5, 67]}, "second": {"300 K": [0.099, 0.93, 8.1, 70], "600 K": [0.082, 0.81, 7.7, 69], "900 K": [0.077, 0.76, 7.4, 67]}, "third": {"300 K": [0.089, 0.84, 7.3, 60], "600 K": [0.074, 0.73, 6.9, 56], "900 K": [0.067, 0.67, 6.5, 51]}}, "fermi_level_above_the_conduction_band_bottom_eV": {"300 K": [-0.04, 0.02, 0.11, 0.38], "600 K": [-0.18, -0.06, 0.08, 0.37], "900 K": [-0.34, -0.16, 0.04, 0.35]}, "conductivity_mass_in_electron_masses": {"300 K": [0.29, 0.31, 0.36, 0.42], "600 K": [0.35, 0.36, 0.38, 0.44], "900 K": [0.38, 0.38, 0.39, 0.46]}, "seebeck_mass_in_electron_masses": {"300 K": [0.66, 0.76, 0.94, 1.0], "600 K": [0.9, 0.92, 0.98, 1.0], "900 K": [0.98, 0.98, 1.0, 1.1]}, "highest_power_factor_over_relaxation_time_1e10_W_per_m_K2_s": {"300 K": 11, "600 K": 32, "900 K": 56}, "doping_at_that_power_factor_per_cm3": {"300 K": 9e+19, "600 K": 3e+20, "900 K": 4e+20}, "seebeck_coefficient_at_that_power_factor_microvolt_per_K": {"300 K": -123, "600 K": -125, "900 K": -139}, "gap_of_these_bands_eV": 3.39}, "ground_state": {"method": "r²SCAN", "program": "dft", "energy_above_hull_meV_per_atom": 19, "magnetic_order": "none"}, "notes_on_the_results": {"notes": ["The bands are r²SCAN's, corrected by a fit to HSE06's own levels at 46 k-points. Near the edges the fit misses a point that is left out of it by about 6 meV, on average.", "The bands have a gap of 3.39 eV, against a gap of 2.92 eV in r²SCAN with spin–orbit coupling.", "Within 0.3 eV of their bottom, the conduction bands have minima at Γ (one valley), at the zone-boundary point k = (0.5, 0.5, −0.5) (2 valleys, 0.05 eV higher) and at the zone-boundary point k = (1, 0, 0) (one valley, 0.05 eV higher). Here k is in the reciprocal axes of the conventional cell. Valleys with a barrier of under 15 meV between them count as one."]}, "run_times": {"this_property": ["r²SCAN+SOC single point with band energies, 9 runs (8 atoms, 72 k-points): from 6 s (bands at 12 k-points) to 35 s (bands at 116 k-points) on 16 vCPUs, summing to 2.5 min.", "Gaussian-process model of a hybrid's correction to the bands, 3 runs: 2 to 4 s each on 4 vCPUs (Intel Xeon), summing to 8 s.", "HSE06+SOC single point with band energies, 2 runs (8 atoms, 30 k-points, light settings): 1.7 min (bands at 15 k-points) and 2.9 min (bands at 19 k-points) on 16 vCPUs (Intel Xeon).", "BoltzTraP2, band interpolation and Boltzmann transport (8 atoms, 16 bands, 540 irreducible k-points): 8 s on 4 vCPUs (Intel Xeon).", "BoltzTraP2, band interpolation and search for valleys (8 atoms, 16 bands, 540 irreducible k-points): 5 s on 4 vCPUs (Intel Xeon).", "Together these used 1.9 vCPU-hours."]}}